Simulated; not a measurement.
{"formula": "HfNBr", "space_group": "Pmmn", "property": "surface energy and band edges", "of": {"face": "(0 0 1)", "termination": "Br, with Hf at 2.07 Å beneath it as cut"}, "method": {"name": "r²SCAN+rVV10 on a slab, with HSE06 for the band edges that are marked so", "program": "dft", "known_error": "In our tests on ten faces, ionisation energies were on average 0.4 eV off in HSE06 and 0.8 in r²SCAN, and up to 1.1 and 1.7 too low (MgO), and seven faces' affinities 0.3 and 0.4 eV off on average, and up to 0.9 and 1.2; the surface energy is untested."}, "notes": ["Layers, chains or molecules can stay where the learned potential left them, with forces under the limit, so the outer atoms' moves are unsure.", "The cut breaks no bond between nearest neighbours.", "The slab is bare and stoichiometric. A learned potential (PET-OMat) chose its cut and starting positions, from which r²SCAN+rVV10 relaxed it, with its middle held. A reconstruction may have been missed.", "The values leave out spin–orbit coupling.", "The remaining notes are on the crystal's structure and ground state.", "A real form can lie above another if it is made at high pressure or temperature. DFT can also misrank two forms, as r²SCAN puts rutile above anatase, and hcp Co above bcc.", "The gap in r²SCAN+rVV10 is typically 20 to 30% too narrow, by our tests."], "structure": {"origin_choice": 2, "cell": {"a": 3.558, "b": 4.099, "c": 8.638}, "sites": [["Hf", "2a", 0.25, 0.25, 0.0998], ["N", "2b", 0.25, 0.75, 0.0354], ["Br", "2b", 0.25, 0.75, 0.6605]], "relaxed_in": "r²SCAN+rVV10", "starting_structure": "a measured one from the Crystallography Open Database", "slab": {"atoms": 18, "thickness_A": 25.9, "surface_cell": {"a": 3.56, "b": 4.1, "gamma": 90.0}}}, "values": {"surface_energy_J_per_m2": 0.12, "cleavage_energy_meV_per_A2": 15.2, "ionisation_energy_eV": 6.38, "electron_affinity_eV": 3.87, "ionisation_energy_hse06_eV": 6.82, "electron_affinity_hse06_eV": 3.59, "gap_at_face_eV": 2.51, "tensile_surface_stress_averaged_over_directions_N_per_m": 0.0, "outer_atoms_move_out_from_slab_middle_A": {"Br": 0.01}}, "ground_state": {"method": "r²SCAN+rVV10", "program": "dft", "energy_above_hull_meV_per_atom": 22, "magnetic_order": "none"}, "notes_on_the_results": {"notes": ["The remaining notes are on the crystal's structure and ground state.", "The crystal lies 22 meV per atom above another structure of this formula, one from the Materials Project in space group R-3m."]}, "run_times": {"this_property": ["The learned potential PET-OMat, first guess at the structure, which DFT may not use (6 atoms): 10 s on 4 vCPUs (AMD EPYC).", "The learned potential PET-OMat, screening and relaxations of candidate slabs (at most 128 atoms, 12 faces): 2.5 min on 16 vCPUs (AMD EPYC).", "r²SCAN+rVV10 relaxation in a fixed cell (12 atoms, 20 k-points, cell with vacuum, 4 steps): 15 s on 4 vCPUs (AMD EPYC).", "r²SCAN+rVV10 relaxation in a fixed cell (18 atoms, 20 k-points, cell with vacuum, 2 steps): 9 s on 16 vCPUs (AMD EPYC).", "r²SCAN+rVV10 single point, 4 runs: from 6 s (6 atoms, 90 k-points) to 15 s (18 atoms, 30 k-points, cell with vacuum) on 4 vCPUs (AMD EPYC), summing to 40 s.", "r²SCAN+rVV10 single point with band energies (18 atoms, 30 k-points, bands at 44 k-points, cell with vacuum): 13 s on 16 vCPUs (AMD EPYC).", "r²SCAN+rVV10 single point with band energies, 2 runs (6 atoms, bands at 1 k-point): 6 s (64 k-points) and 7 s (108 k-points) on 4 vCPUs (AMD EPYC).", "HSE06 single point (6 atoms, 108 k-points): 10 s on 16 vCPUs (AMD EPYC).", "HSE06 single point (12 atoms, 12 k-points, cell with vacuum): 11 s on 16 vCPUs (AMD EPYC).", "Together these used 57 vCPU-minutes."]}}